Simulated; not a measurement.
{"formula": "Cs2SO4", "space_group": "Pnma", "property": "relaxed structure and ground state", "method": {"name": "PBEsol", "program": "VASP 6.6.1", "in_general": "The crystal is relaxed with density functional theory in VASP, a plane-wave PAW code, using PBEsol, a GGA functional, with spin. DFT starts from a learned potential's guess (PET-MAD or PET-OMat) where that lies near the starting structure, and from the starting structure too where the guess goes far. A few collinear magnetic orders are tried wherever a moment survives, and the relaxation keeps the starting symmetry unless such an order lowers it. All this is at 0 K, for perfectly ordered crystals, without zero-point energy, spin–orbit coupling, a Hubbard U or long-range dispersion forces. VASP gives the energies, forces and stresses, and our own optimiser moves the atoms and the cell, with the stress corrected for the finite cutoff."}, "structure": {"cell": {"a": 8.241, "b": 6.202, "c": 10.878}, "sites": [["Cs", "4c", 0.0128, 0.25, 0.1972], ["Cs", "4c", 0.3283, 0.25, 0.9083], ["S", "4c", 0.2595, 0.25, 0.5826], ["O", "4c", 0.2046, 0.25, 0.4513], ["O", "4c", 0.44, 0.25, 0.5895], ["O", "8d", 0.1941, 0.0531, 0.6449]], "relaxed_in": "PBEsol", "starting_structure": "a measured one from the Crystallography Open Database", "before_relaxation": {"space_group": "Pnma", "cell": {"a": 8.239, "b": 6.256, "c": 10.937}, "sites": [["Cs", "4c", 0.0112, 0.25, 0.2015], ["Cs", "4c", 0.323, 0.25, 0.9094], ["S", "4c", 0.2594, 0.25, 0.5827], ["O", "4c", 0.2023, 0.25, 0.4546], ["O", "4c", 0.4374, 0.25, 0.5867], ["O", "8d", 0.1961, 0.0576, 0.6446]]}}, "values": {"volume_Å3_per_atom": 19.86, "density_g_per_cm3": 4.32, "formation_energy_eV_per_atom": -1.965, "band_gap_eV": 5.28, "least_direct_gap_eV": 5.3, "magnetic_order": "none"}, "measured": ["Measured at an unlisted temperature: a = 8.239 Å, b = 6.256 Å and c = 10.937 Å (Weber et al., Journal of Physics: Condensed Matter 1, 8543, 1989; COD 1530987). The relaxed volume is 1.4% smaller. In the measured cell, the relaxed fractional coordinates put every atom within 0.05 Å of its measured place."], "notes_on_the_results": {"notes": ["Relaxed Cs₂SO₄: space group Pnma, 28 atoms in the primitive cell, 19.86 Å³ per atom, 4.32 g/cm³", "Neighbours: Cs1 has 9 O at 3.01 to 3.34 Å. Cs2 has 11 O at 3.15 to 3.59 Å [2 more O at 4.29 Å]. S has 4 O (1 at 1.49 and 3 at 1.50 Å). O1 has 1 S at 1.50 Å and 5 Cs at 3.01 to 3.46 Å. O2 has 1 S at 1.49 Å and 5 Cs at 3.18 to 3.59 Å. O3 has 1 S at 1.50 Å and 5 Cs at 3.06 to 3.31 Å. The shortest Cs–S distance is 3.55 Å.", "Formation energy: −1.965 eV per atom, from bcc Cs (space group Im-3m), orthorhombic S₈ (space group Fddd) and O₂ molecules.", "Magnetism: no moments survive from a start with parallel spins.", "Band gap (PBEsol): 5.28 eV, indirect, from a point near k = (0, 0.25, 0) to Γ. At their nearest, the two edges' k-points lie 0.26 Å⁻¹ apart. The least direct gap is 5.30 eV, at Γ. Here k is in the reciprocal axes of the conventional cell."]}, "run_times": {"this_calculation": ["VASP, PBEsol single point, 2 runs (28 atoms): 1.8 min (12 k-points, spin-polarised, light settings) and 2.0 min (54 k-points) on 32 vCPUs.", "The learned potential PET-OMat, finite-difference Hessian to precondition DFT's relaxation (28 atoms): 7 s on 4 vCPUs (AMD EPYC).", "VASP, PBEsol relaxation (28 atoms, 12 k-points, 4 steps): 4.4 min on 32 vCPUs (AMD EPYC).", "VASP, PBEsol single point with band energies (28 atoms, 24 k-points, bands at 54 k-points): 3.1 min on 32 vCPUs (Intel Xeon).", "Together these used 6.0 vCPU-hours."]}}